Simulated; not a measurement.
{"formula": "Rb2ReCl4F2", "space_group": "C2/m", "property": "band gap", "method": {"name": "HSE06, without phonons or spin–orbit coupling", "program": "dft", "known_error": "In our one test on a magnet of a 4d or 5d metal HSE06's gap was about 2 eV wider than the measured one, and in 44 magnetic insulators of 3d metals it missed by 0.7 eV on average."}, "notes": ["Whether the gap is direct is judged in the zone of the magnetic cell, which is twice as large as the crystal's primitive cell and folds its bands.", "Excitations within a partly filled d shell can absorb light far below this gap.", "Spin–orbit coupling, which is left out, may change this gap.", "The remaining notes are on the crystal's structure and ground state.", "The magnetic orders were compared without spin–orbit coupling, which is strong on Re, and can change which is lowest.", "r²SCAN+rVV10 can choose the wrong magnetic order, or give one to a crystal that really has none."], "values": {"band_gap_eV": 2.94, "gap_type": "direct", "least_direct_gap_eV": 2.94, "band_gap_with_spin_orbit_eV": null}, "structure": {"cell": {"a": 11.199, "b": 6.866, "c": 5.605, "beta": 101.25}, "sites": [["Rb", "4i", 0.3308, 0, 0.6744], ["Re", "2a", 0, 0, 0], ["Cl", "8j", 0.0947, 0.2446, 0.8058], ["F", "4i", 0.1411, 0, 0.2687]], "relaxed_in": "r²SCAN+rVV10", "starting_structure": "a calculated one from the Alexandria database"}, "ground_state": {"method": "r²SCAN+rVV10", "program": "dft", "energy_above_hull_meV_per_atom": 41, "band_gap_eV": 1.72, "band_gap_with_spin_orbit_eV": 1.59, "magnetic_order": "antiferromagnetic"}, "notes_on_the_results": {"notes": ["HSE06 with spin–orbit coupling isn't set up here for magnets. The change that the coupling makes in r²SCAN+rVV10 would leave a gap of 2.81 eV, but what it does to this partly filled shell there needn't hold in HSE06."]}, "run_times": {"this_property": ["HSE06 single point with band energies (18 atoms, 18 k-points, bands at 6 k-points, spin-polarised): 41 s on 16 vCPUs (Intel Xeon)."]}}